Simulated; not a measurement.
{"series": "Responses to fields and strains: GaN with n Mg on cation sites and n Hf on cation sites, in a cell of 48 formula units, as a film at +2% strain", "what_changes": "the number n", "about": "These values are gathered from the members' own records, and the series may have further members that aren't given here. A pair of members is compared in the methods that have both. The methods disagree on it if two put it in opposite orders, each by more than any stated margin, and it's otherwise too close to tell if one is within that margin. Signs are counted likewise. A percentage is null where the mean size is within the margin. Agreement between methods doesn't show that they're right.", "quantities": [{"quantity": "the wurtzite phase's static permittivity along c", "methods_and_checks": ["DFT, for one domain at 0 K, from structures that the learned potential PET-MAD proposed. Each functional has its own relaxations. Against measurements, the static permittivity of stress-free cells in r²SCAN+rVV10 had errors of +0 to +1% (2 values) in GaN."], "members": [{"member": "n = 0 (Ga48N48)", "r²SCAN+rVV10": 10.78, "r²SCAN": 10.85, "PBEsol": 11.48, "LDA": 10.97}, {"member": "n = 4 (Ga40Mg4Hf4N48)", "r²SCAN+rVV10": 12.52, "r²SCAN": 12.59, "PBEsol": 13.43, "LDA": 12.92}, {"member": "n = 8 (Ga32Mg8Hf8N48)", "r²SCAN+rVV10": 13.69, "r²SCAN": 13.57, "PBEsol": 14.56, "LDA": 14.28}], "agreement": {"margin": 0.05, "all methods": {"on_each_member's_sign": {"agree": 3, "disagree": 0}, "on_each_pair's_order": {"agree": 3, "disagree": 0}}, "r²SCAN against r²SCAN+rVV10": {"on_each_member's_sign": {"agree": 3, "disagree": 0}, "on_each_pair's_order": {"agree": 3, "disagree": 0}, "mean_difference": 0.00667, "mean_absolute_difference_as_percent_of_the_mean_size": 0.7, "mean_absolute_difference_in_changes_between_members_as_percent_of_their_mean_size": 6.5}, "PBEsol against r²SCAN+rVV10": {"on_each_member's_sign": {"agree": 3, "disagree": 0}, "on_each_pair's_order": {"agree": 3, "disagree": 0}, "mean_difference": 0.827, "mean_absolute_difference_as_percent_of_the_mean_size": 6.7, "mean_absolute_difference_in_changes_between_members_as_percent_of_their_mean_size": 7.2}, "LDA against r²SCAN+rVV10": {"on_each_member's_sign": {"agree": 3, "disagree": 0}, "on_each_pair's_order": {"agree": 3, "disagree": 0}, "mean_difference": 0.393, "mean_absolute_difference_as_percent_of_the_mean_size": 3.2, "mean_absolute_difference_in_changes_between_members_as_percent_of_their_mean_size": 13.7}}}, {"quantity": "the wurtzite phase's e33, in C/m²", "methods_and_checks": ["DFT, for one domain at 0 K, from structures that the learned potential PET-MAD proposed. Each functional has its own relaxations. This quantity wasn't checked against measurements in GaN."], "members": [{"member": "n = 0 (Ga48N48)", "r²SCAN+rVV10": 1.02, "r²SCAN": 0.96, "PBEsol": 0.97, "LDA": 1.03}, {"member": "n = 4 (Ga40Mg4Hf4N48)", "r²SCAN+rVV10": 1.59, "r²SCAN": 1.51, "PBEsol": 1.57, "LDA": 1.63}, {"member": "n = 8 (Ga32Mg8Hf8N48)", "r²SCAN+rVV10": 2.34, "r²SCAN": 2.19, "PBEsol": 2.3, "LDA": 2.46}], "agreement": {"margin": 0.015, "all methods": {"on_each_member's_sign": {"agree": 3, "disagree": 0}, "on_each_pair's_order": {"agree": 3, "disagree": 0}}, "r²SCAN against r²SCAN+rVV10": {"on_each_member's_sign": {"agree": 3, "disagree": 0}, "on_each_pair's_order": {"agree": 3, "disagree": 0}, "mean_difference": -0.0967, "mean_absolute_difference_as_percent_of_the_mean_size": 5.9, "mean_absolute_difference_in_changes_between_members_as_percent_of_their_mean_size": 6.8}, "PBEsol against r²SCAN+rVV10": {"on_each_member's_sign": {"agree": 3, "disagree": 0}, "on_each_pair's_order": {"agree": 3, "disagree": 0}, "mean_difference": -0.0367, "mean_absolute_difference_as_percent_of_the_mean_size": 2.2, "mean_absolute_difference_in_changes_between_members_as_percent_of_their_mean_size": 2.3}, "LDA against r²SCAN+rVV10": {"on_each_member's_sign": {"agree": 3, "disagree": 0}, "on_each_pair's_order": {"agree": 3, "disagree": 0}, "mean_difference": 0.0567, "mean_absolute_difference_as_percent_of_the_mean_size": 3.4, "mean_absolute_difference_in_changes_between_members_as_percent_of_their_mean_size": 8.3}}}, {"quantity": "the wurtzite phase's d33 with its plane clamped, in pm/V", "methods_and_checks": ["DFT, for one domain at 0 K, from structures that the learned potential PET-MAD proposed. Each functional has its own relaxations. This quantity wasn't checked against measurements in GaN."], "members": [{"member": "n = 0 (Ga48N48)", "r²SCAN+rVV10": 2.81, "r²SCAN": 2.67, "PBEsol": 2.85, "LDA": 2.82}, {"member": "n = 4 (Ga40Mg4Hf4N48)", "r²SCAN+rVV10": 5.55, "r²SCAN": 5.34, "PBEsol": 5.83, "LDA": 5.68}, {"member": "n = 8 (Ga32Mg8Hf8N48)", "r²SCAN+rVV10": 11.33, "r²SCAN": 10.5, "PBEsol": 11.89, "LDA": 12.15}], "agreement": {"margin": 0.05, "all methods": {"on_each_member's_sign": {"agree": 3, "disagree": 0}, "on_each_pair's_order": {"agree": 3, "disagree": 0}}, "r²SCAN against r²SCAN+rVV10": {"on_each_member's_sign": {"agree": 3, "disagree": 0}, "on_each_pair's_order": {"agree": 3, "disagree": 0}, "mean_difference": -0.393, "mean_absolute_difference_as_percent_of_the_mean_size": 6.0, "mean_absolute_difference_in_changes_between_members_as_percent_of_their_mean_size": 8.1}, "PBEsol against r²SCAN+rVV10": {"on_each_member's_sign": {"agree": 3, "disagree": 0}, "on_each_pair's_order": {"agree": 3, "disagree": 0}, "mean_difference": 0.293, "mean_absolute_difference_as_percent_of_the_mean_size": 4.5, "mean_absolute_difference_in_changes_between_members_as_percent_of_their_mean_size": 6.1}, "LDA against r²SCAN+rVV10": {"on_each_member's_sign": {"agree": 3, "disagree": 0}, "on_each_pair's_order": {"agree": 3, "disagree": 0}, "mean_difference": 0.32, "mean_absolute_difference_as_percent_of_the_mean_size": 4.9, "mean_absolute_difference_in_changes_between_members_as_percent_of_their_mean_size": 9.5}}}, {"quantity": "the wurtzite phase's thickness coupling kt², in %", "methods_and_checks": ["DFT, for one domain at 0 K, from structures that the learned potential PET-MAD proposed. Each functional has its own relaxations. This quantity wasn't checked against measurements in GaN."], "members": [{"member": "n = 0 (Ga48N48)", "r²SCAN+rVV10": 2.9, "r²SCAN": 2.6, "PBEsol": 2.7, "LDA": 2.9}, {"member": "n = 4 (Ga40Mg4Hf4N48)", "r²SCAN+rVV10": 7.4, "r²SCAN": 6.8, "PBEsol": 7.1, "LDA": 7.5}, {"member": "n = 8 (Ga32Mg8Hf8N48)", "r²SCAN+rVV10": 17.9, "r²SCAN": 16.1, "PBEsol": 17.5, "LDA": 19.1}], "agreement": {"margin": 0.15, "all methods": {"on_each_member's_sign": {"agree": 3, "disagree": 0}, "on_each_pair's_order": {"agree": 3, "disagree": 0}}, "r²SCAN against r²SCAN+rVV10": {"on_each_member's_sign": {"agree": 3, "disagree": 0}, "on_each_pair's_order": {"agree": 3, "disagree": 0}, "mean_difference": -0.9, "mean_absolute_difference_as_percent_of_the_mean_size": 9.6, "mean_absolute_difference_in_changes_between_members_as_percent_of_their_mean_size": 10.0}, "PBEsol against r²SCAN+rVV10": {"on_each_member's_sign": {"agree": 3, "disagree": 0}, "on_each_pair's_order": {"agree": 3, "disagree": 0}, "mean_difference": -0.3, "mean_absolute_difference_as_percent_of_the_mean_size": 3.2, "mean_absolute_difference_in_changes_between_members_as_percent_of_their_mean_size": 1.3}, "LDA against r²SCAN+rVV10": {"on_each_member's_sign": {"agree": 3, "disagree": 0}, "on_each_pair's_order": {"agree": 3, "disagree": 0}, "mean_difference": 0.433, "mean_absolute_difference_as_percent_of_the_mean_size": 4.6, "mean_absolute_difference_in_changes_between_members_as_percent_of_their_mean_size": 8.0}}}, {"quantity": "the wurtzite phase's C33, in GPa", "methods_and_checks": ["DFT, for one domain at 0 K, from structures that the learned potential PET-MAD proposed. Each functional has its own relaxations. Against measurements, the stiffness of stress-free cells in r²SCAN+rVV10 had errors of −2 to +5% (5 values) in GaN."], "members": [{"member": "n = 0 (Ga48N48)", "r²SCAN+rVV10": 362.0, "r²SCAN": 359.0, "PBEsol": 343.0, "LDA": 367.0}, {"member": "n = 4 (Ga40Mg4Hf4N48)", "r²SCAN+rVV10": 286.0, "r²SCAN": 284.0, "PBEsol": 269.0, "LDA": 288.0}, {"member": "n = 8 (Ga32Mg8Hf8N48)", "r²SCAN+rVV10": 206.0, "r²SCAN": 209.0, "PBEsol": 193.0, "LDA": 203.0}], "agreement": {"margin": 1.5, "all methods": {"on_each_member's_sign": {"agree": 3, "disagree": 0}, "on_each_pair's_order": {"agree": 3, "disagree": 0}}, "r²SCAN against r²SCAN+rVV10": {"on_each_member's_sign": {"agree": 3, "disagree": 0}, "on_each_pair's_order": {"agree": 3, "disagree": 0}, "mean_difference": -0.667, "mean_absolute_difference_as_percent_of_the_mean_size": 0.9, "mean_absolute_difference_in_changes_between_members_as_percent_of_their_mean_size": 3.8}, "PBEsol against r²SCAN+rVV10": {"on_each_member's_sign": {"agree": 3, "disagree": 0}, "on_each_pair's_order": {"agree": 3, "disagree": 0}, "mean_difference": -16.3, "mean_absolute_difference_as_percent_of_the_mean_size": 5.7, "mean_absolute_difference_in_changes_between_members_as_percent_of_their_mean_size": 3.8}, "LDA against r²SCAN+rVV10": {"on_each_member's_sign": {"agree": 3, "disagree": 0}, "on_each_pair's_order": {"agree": 3, "disagree": 0}, "mean_difference": 1.33, "mean_absolute_difference_as_percent_of_the_mean_size": 1.2, "mean_absolute_difference_in_changes_between_members_as_percent_of_their_mean_size": 5.1}}}]}